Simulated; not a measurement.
{"material": "amorphous Al₂O₃ on 4H-SiC", "family": "amorphous insulators on GaN and silicon carbide", "design": {"channel": "4H-SiC", "host": "Al", "guest": null, "share": 0.5, "nitrogen": 0}, "what": "one cell of amorphous Al₂O₃", "formula": "Al50O75", "method": "Quenched from the melt with the learned potential PET-MAD, which also gave the vibrations, and relaxed with its cell in r²SCAN (our DFT code). The gap with vibrations is from one snapshot, so its difference from the gap at rest is noisy. A gap is at Γ. It passes over one filled level for every 20 anions, and up to as many empty ones that are spread over fewer than ten atoms. Our DFT code is version 0.2.0, and VASP is version 6.6.1, in our patched build r10. PET-MAD gives forces in two ways, as the gradient of its energy and by a quicker direct prediction, which needn't agree with it. This cell was quenched with the gradient, and the glasses in the method's own check against measurements with the direct forces. The optical permittivity is from r²SCAN in VASP.", "check_against_measurements": {"summary": "Barriers for holes were compared with 18 photoemission values from three groups, mostly of simple oxides on GaN. A change of insulator within one group's values was 0.63 eV off, against 1.03 eV for predicting no change, but among the metal oxides alone it was hardly better than predicting no change. Barriers for electrons failed the same check (1.6 eV off, no better than no change), and oxynitrides, the interface's own dipole and the other properties are unchecked.", "properties": {"barrier for holes": {"bar": "missed, with an error in a change of 0.63 eV, where 0.5 was allowed and predicting no change gives 1.03", "least_change_taken_as_resolved": "0.65 eV"}}, "failed": {"barrier for electrons": "an error in a change of 1.63 eV, against a bar of 0.50 and 1.60 for predicting no change"}}, "known_limit": "Against 12 measured cases on GaN and SiC, ten of this method's conduction edges were within about 0.8 eV, as often high as low. MgO's was about 3 eV too low, and that of an oxide of Al and Ti 1.5 eV too high. So a change in the barrier for electrons between insulators was no better than predicting none.", "caveats": ["By our own rule, a cell is partly crystallised if its cations' strongest Bragg peak is over half a perfect crystal's. Glassy ones have 0.15 to 0.4 of it, and some lie between.", "The hybrid's gaps of these glasses can miss those of real films by about 2 eV either way. Silica's is 9.9 eV against a measured 8.9 (Afanas'ev and Stesmans, 2000), and MgO's barriers on GaN are 2.3 eV for holes and 0.1 for electrons, against a measured 1.2 and 2.8 (Supardan and colleagues, 2019)."], "quench_ps": 13.8, "partly_crystallised": false, "density_g_cm3": 3.122, "optical_permittivity_zz": 2.77, "gap_ev": {"r2scan": 4.47, "hse06": 5.553, "dielectric_dependent_pbe0": 7.42, "dielectric_dependent_pbe0_with_vibrations": 7.113}, "cations": {"Al": {"anions_around": 4.58, "median_bond_angstrom": 1.812}}, "largest_force_left_ev_angstrom": 0.015, "structure_from_learned_potential": {"lattice_angstrom": [[11.079, 0.0, 0.0], [0.0, 11.079, 0.0], [0.0, 0.0, 11.079]], "sites_fractional": [["Al", 0.1023, 0.5224, 0.1373], ["O", 0.8359, 0.3686, 0.1715], ["O", 0.6833, 0.6998, 0.4161], ["O", 0.7736, 0.1892, 0.33], ["O", 0.4389, 0.4416, 0.6407], ["O", 0.2644, 0.9309, 0.0438], ["O", 0.0238, 0.7831, 0.7645], ["Al", 0.7094, 0.478, 0.153], ["O", 0.5913, 0.9144, 0.5617], ["O", 0.7735, 0.0615, 0.5505], ["O", 0.4713, 0.9389, 0.7857], ["O", 0.259, 0.5692, 0.1452], ["O", 0.1142, 0.3656, 0.1478], ["O", 0.43, 0.0682, 0.6093], ["Al", 0.0293, 0.884, 0.2985], ["O", 0.6269, 0.8015, 0.8933], ["Al", 0.4006, 0.0914, 0.7748], ["Al", 0.4539, 0.8816, 0.635], ["Al", 0.2946, 0.7831, 0.9899], ["Al", 0.6112, 0.2406, 0.3148], ["O", 0.5973, 0.1518, 0.1686], ["Al", 0.9677, 0.2959, 0.7579], ["Al", 0.3104, 0.5988, 0.305], ["Al", 0.2589, 0.9587, 0.4532], ["Al", 0.2372, 0.2878, 0.6607], ["Al", 0.7118, 0.8305, 0.5015], ["Al", 0.8514, 0.3331, 0.3329], ["O", 0.6731, 0.7851, 0.1484], ["O", 0.3251, 0.267, 0.5312], ["Al", 0.3431, 0.2542, 0.231], ["Al", 0.928, 0.5306, 0.889], ["Al", 0.4893, 0.7182, 0.8448], ["O", 0.195, 0.1932, 0.9742], ["O", 0.876, 0.8, 0.9568], ["Al", 0.6909, 0.2493, 0.81], ["Al", 0.5195, 0.5801, 0.6182], ["Al", 0.9706, 0.0226, 0.0843], ["O", 0.19, 0.9101, 0.3143], ["O", 0.535, 0.5603, 0.8176], ["O", 0.1951, 0.6789, 0.3991], ["Al", 0.6084, 0.0737, 0.584], ["O", 0.9457, 0.7531, 0.3377], ["Al", 0.8397, 0.0547, 0.6915], ["O", 0.3206, 0.7475, 0.8369], ["Al", 0.4001, 0.5003, 0.0593], ["O", 0.789, 0.9623, 0.8132], ["Al", 0.731, 0.8554, 0.0152], ["O", 0.3694, 0.3429, 0.1044], ["O", 0.6167, 0.0053, 0.99], ["O", 0.2103, 0.2298, 0.3171], ["Al", 0.8011, 0.4715, 0.6356], ["Al", 0.9439, 0.903, 0.8378], ["O", 0.8482, 0.5944, 0.7513], ["Al", 0.7651, 0.751, 0.2852], ["Al", 0.0937, 0.2225, 0.0909], ["O", 0.0524, 0.5192, 0.295], ["O", 0.0023, 0.2782, 0.364], ["O", 0.395, 0.5911, 0.4924], ["O", 0.9606, 0.3689, 0.9008], ["Al", 0.8129, 0.0484, 0.395], ["O", 0.9461, 0.1866, 0.0504], ["O", 0.3421, 0.4428, 0.9161], ["Al", 0.6414, 0.4683, 0.9011], ["Al", 0.9167, 0.712, 0.6663], ["O", 0.4342, 0.7035, 0.0225], ["O", 0.9939, 0.6223, 0.5527], ["O", 0.453, 0.2693, 0.3358], ["O", 0.7258, 0.3977, 0.7592], ["Al", 0.1977, 0.0341, 0.9378], ["Al", 0.3363, 0.4318, 0.5099], ["O", 0.6225, 0.1125, 0.7441], ["O", 0.9856, 0.9999, 0.7049], ["O", 0.1548, 0.0598, 0.515], ["O", 0.0408, 0.9888, 0.94], ["O", 0.8233, 0.8161, 0.606], ["Al", 0.1614, 0.6968, 0.8072], ["O", 0.2399, 0.0309, 0.7797], ["O", 0.4926, 0.7281, 0.6742], ["Al", 0.5098, 0.7643, 0.1572], ["O", 0.0754, 0.5569, 0.8151], ["Al", 0.7132, 0.1119, 0.0668], ["O", 0.3687, 0.0334, 0.3736], ["O", 0.7816, 0.4835, 0.9826], ["Al", 0.0031, 0.7504, 0.0377], ["O", 0.1015, 0.219, 0.706], ["O", 0.344, 0.2606, 0.7774], ["O", 0.3187, 0.8494, 0.5497], ["Al", 0.0819, 0.1354, 0.3491], ["O", 0.5829, 0.1682, 0.4643], ["Al", 0.4832, 0.0614, 0.079], ["O", 0.4181, 0.1242, 0.9377], ["O", 0.2732, 0.4476, 0.3581], ["Al", 0.1221, 0.063, 0.672], ["O", 0.6605, 0.5324, 0.5642], ["O", 0.4564, 0.9158, 0.1633], ["Al", 0.7059, 0.5341, 0.4011], ["O", 0.1442, 0.7397, 0.9688], ["O", 0.7542, 0.9048, 0.3602], ["O", 0.0873, 0.0902, 0.1846], ["O", 0.1965, 0.4285, 0.6012], ["O", 0.6521, 0.4032, 0.302], ["O", 0.5689, 0.4955, 0.0611], ["O", 0.0078, 0.8679, 0.1445], ["O", 0.8287, 0.4408, 0.4536], ["Al", 0.6245, 0.9582, 0.8341], ["Al", 0.3397, 0.2722, 0.9559], ["O", 0.5534, 0.3295, 0.8698], ["Al", 0.4209, 0.1624, 0.4597], ["Al", 0.1293, 0.3724, 0.3175], ["O", 0.7666, 0.5925, 0.2479], ["Al", 0.2807, 0.695, 0.536], ["O", 0.9899, 0.5898, 0.047], ["O", 0.1986, 0.6504, 0.6572], ["O", 0.3501, 0.1166, 0.1558], ["Al", 0.4399, 0.4117, 0.7938], ["O", 0.9573, 0.4125, 0.6545], ["O", 0.8135, 0.9917, 0.0917], ["Al", 0.0817, 0.5236, 0.6551], ["Al", 0.0352, 0.6372, 0.3998], ["Al", 0.3126, 0.9755, 0.2158], ["O", 0.4398, 0.6754, 0.2636], ["O", 0.8434, 0.2004, 0.7486], ["Al", 0.8608, 0.3214, 0.0191], ["O", 0.738, 0.2307, 0.9664], ["O", 0.9687, 0.0178, 0.3671]]}, "structure_after_r2scan": {"lattice_angstrom": [[11.066, -0.026, 0.023], [-0.026, 11.271, -0.208], [0.023, -0.208, 10.875]], "sites_fractional": [["Al", 0.1025, 0.5225, 0.1353], ["O", 0.8352, 0.3686, 0.1723], ["O", 0.6876, 0.7008, 0.4198], ["O", 0.7752, 0.1904, 0.3318], ["O", 0.4397, 0.4382, 0.6374], ["O", 0.2658, 0.9354, 0.0422], ["O", 0.0252, 0.7824, 0.7641], ["Al", 0.7075, 0.4754, 0.1518], ["O", 0.5909, 0.912, 0.5621], ["O", 0.772, 0.0549, 0.5497], ["O", 0.4703, 0.9425, 0.784], ["O", 0.2623, 0.5644, 0.1449], ["O", 0.1111, 0.3674, 0.1433], ["O", 0.4324, 0.0738, 0.6082], ["Al", 0.0293, 0.8857, 0.3018], ["O", 0.6269, 0.8057, 0.8887], ["Al", 0.3985, 0.0903, 0.7729], ["Al", 0.4562, 0.8728, 0.6364], ["Al", 0.2956, 0.7885, 0.989], ["Al", 0.6118, 0.2431, 0.317], ["O", 0.5977, 0.1557, 0.1694], ["Al", 0.9662, 0.2974, 0.754], ["Al", 0.3153, 0.598, 0.3078], ["Al", 0.2616, 0.9571, 0.4544], ["Al", 0.2341, 0.2875, 0.6597], ["Al", 0.717, 0.8328, 0.5046], ["Al", 0.8525, 0.3322, 0.3331], ["O", 0.6737, 0.7849, 0.1471], ["O", 0.3216, 0.2653, 0.5291], ["Al", 0.345, 0.2555, 0.2342], ["Al", 0.9267, 0.5291, 0.8918], ["Al", 0.49, 0.7176, 0.8488], ["O", 0.1953, 0.1905, 0.9748], ["O", 0.8755, 0.8008, 0.9546], ["Al", 0.6911, 0.2496, 0.8076], ["Al", 0.5194, 0.5763, 0.6229], ["Al", 0.9691, 0.0223, 0.0865], ["O", 0.1912, 0.9084, 0.3118], ["O", 0.5351, 0.5603, 0.8152], ["O", 0.1982, 0.679, 0.3998], ["Al", 0.6058, 0.0704, 0.5823], ["O", 0.9512, 0.7545, 0.3404], ["Al", 0.8377, 0.0539, 0.6942], ["O", 0.3194, 0.7496, 0.8334], ["Al", 0.398, 0.491, 0.0637], ["O", 0.7898, 0.9654, 0.8178], ["Al", 0.7312, 0.8579, 0.0143], ["O", 0.3708, 0.3394, 0.1064], ["O", 0.6159, 0.0073, 0.9908], ["O", 0.2075, 0.2348, 0.3129], ["Al", 0.8008, 0.47, 0.6329], ["Al", 0.9433, 0.9029, 0.8352], ["O", 0.8466, 0.5919, 0.7546], ["Al", 0.7647, 0.7481, 0.2836], ["Al", 0.0926, 0.2219, 0.0927], ["O", 0.0527, 0.52, 0.2957], ["O", 0.0025, 0.2812, 0.3643], ["O", 0.3951, 0.587, 0.4921], ["O", 0.9612, 0.3702, 0.9014], ["Al", 0.8111, 0.0486, 0.3911], ["O", 0.9448, 0.1856, 0.0505], ["O", 0.3408, 0.4383, 0.9169], ["Al", 0.6406, 0.4688, 0.8982], ["Al", 0.9139, 0.7073, 0.6702], ["O", 0.4367, 0.7163, 0.0187], ["O", 0.9921, 0.6187, 0.5531], ["O", 0.454, 0.2724, 0.3426], ["O", 0.7263, 0.3948, 0.7552], ["Al", 0.1968, 0.0334, 0.9381], ["Al", 0.3359, 0.4273, 0.507], ["O", 0.6273, 0.1099, 0.7443], ["O", 0.984, 0.9987, 0.7034], ["O", 0.1558, 0.0594, 0.5142], ["O", 0.0411, 0.9871, 0.9404], ["O", 0.8233, 0.8128, 0.6142], ["Al", 0.1603, 0.6967, 0.8079], ["O", 0.2384, 0.0313, 0.7775], ["O", 0.4921, 0.725, 0.6749], ["Al", 0.5097, 0.7697, 0.159], ["O", 0.073, 0.559, 0.8158], ["Al", 0.7148, 0.1147, 0.0661], ["O", 0.3673, 0.0351, 0.374], ["O", 0.7792, 0.4818, 0.984], ["Al", 0.0012, 0.7517, 0.0377], ["O", 0.0995, 0.219, 0.7057], ["O", 0.3421, 0.2585, 0.776], ["O", 0.3213, 0.848, 0.5488], ["Al", 0.0823, 0.1392, 0.3495], ["O", 0.5849, 0.1632, 0.4619], ["Al", 0.484, 0.0632, 0.0791], ["O", 0.4203, 0.1272, 0.9366], ["O", 0.2737, 0.4476, 0.3548], ["Al", 0.1194, 0.0643, 0.6726], ["O", 0.6604, 0.5331, 0.5651], ["O", 0.4583, 0.9194, 0.1651], ["Al", 0.7066, 0.5363, 0.4013], ["O", 0.1458, 0.7399, 0.974], ["O", 0.7582, 0.9016, 0.3598], ["O", 0.0874, 0.0916, 0.1835], ["O", 0.1958, 0.4254, 0.602], ["O", 0.6494, 0.4042, 0.3015], ["O", 0.565, 0.4961, 0.0614], ["O", 0.0021, 0.8713, 0.1459], ["O", 0.8275, 0.4418, 0.4538], ["Al", 0.6242, 0.9592, 0.8326], ["Al", 0.3388, 0.2695, 0.9549], ["O", 0.5536, 0.3308, 0.8658], ["Al", 0.4222, 0.1625, 0.4619], ["Al", 0.1278, 0.3756, 0.3156], ["O", 0.7656, 0.5913, 0.2468], ["Al", 0.2845, 0.694, 0.5385], ["O", 0.9891, 0.5933, 0.0492], ["O", 0.1977, 0.6468, 0.6555], ["O", 0.3525, 0.1173, 0.1586], ["Al", 0.4382, 0.4063, 0.7915], ["O", 0.957, 0.4112, 0.6526], ["O", 0.8115, 0.995, 0.0931], ["Al", 0.0806, 0.5219, 0.6531], ["Al", 0.0382, 0.6407, 0.4006], ["Al", 0.3131, 0.9788, 0.2152], ["O", 0.4412, 0.6788, 0.2637], ["O", 0.8445, 0.2007, 0.7464], ["Al", 0.8627, 0.3183, 0.0187], ["O", 0.7367, 0.2313, 0.9659], ["O", 0.9685, 0.0226, 0.3668]]}, "run_times": ["r²SCAN and HSE06 on the channel's crystal in our DFT code (8 atoms): 8 s on 16 vCPUs (Intel Xeon).", "melt and quench of the insulator on the channel with PET-MAD, 10 runs (295 atoms): 689 to 2,245 s each on 16 vCPUs (AMD EPYC, Intel Xeon).", "r²SCAN relaxation of the stack in our DFT code, 10 runs (391 atoms): 114 to 280 s each on 16 vCPUs (AMD EPYC, Intel Xeon).", "melt, quench and vibrations of the glass with PET-MAD, on its energy's gradient, 6 runs (125 atoms): 4,815 to 4,886 s each on 4 vCPUs (AMD EPYC).", "r²SCAN relaxation of the glass in our DFT code, 6 runs (125 atoms): 53 to 286 s each on 16 vCPUs (AMD EPYC).", "levels of the glass in our DFT code, once with HSE06 and twice with dielectric-dependent PBE0, 6 runs (125 atoms): 140 to 307 s each on 16 vCPUs (AMD EPYC, Intel Xeon)."]}